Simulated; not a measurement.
{"formula": "Ba3Au2In4", "space_group": "C2/m", "property": "Bader charges", "method": {"name": "r²SCAN, with Bader's analysis of the density", "program": "our DFT code", "known_error": "In our tests on over 100 crystals, our DFT code's and VASP's mean charges of an element differed by 0.01 e in the median, and by about 0.3 e at most, in perchlorates, where our DFT code's match a calculation with all the electrons."}, "notes": ["Sites are numbered by element in the order of the structure's list, and are given only where an element's atoms differ by 0.05 e or more.", "A Bader charge is not an oxidation state: in a salt it's usually smaller, and in an alloy it also counts how the atoms share the space.", "Our own script averages the atoms' charges, and gives any maximum of the density on a bond between two like atoms of a non-metal or metalloid to those atoms.", "Electrons between the atoms, as in an electride, count as an atom's unless the density has a maximum there.", "The values leave out spin–orbit coupling."], "values": {"mean_charges_e": {"Ba": 1.24, "Au": -1.1, "In": -0.38}, "charges_of_unlike_sites_e": {"In1": -0.35, "In2": -0.4}, "mean_basin_volumes_Å3": {"Ba": 28.2, "Au": 34.2, "In": 31.9}}, "structure": {"cell": {"a": 12.435, "b": 4.909, "c": 9.842, "beta": 111.12}, "sites": [["Ba", "2a", 0, 0, 0], ["Ba", "4i", 0.3137, 0, 0.3625], ["Au", "4i", 0.4017, 0, 0.7329], ["In", "4i", 0.0122, 0, 0.3509], ["In", "4i", 0.2525, 0, 0.9129]], "relaxed_in": "r²SCAN", "starting_structure": "a calculated one from the Alexandria database"}, "ground_state": {"method": "r²SCAN", "program": "our DFT code", "energy_above_hull_meV_per_atom": 36, "magnetic_order": "none"}, "run_times": {"this_property": ["Our DFT code, r²SCAN single point with Bader charges (9 atoms, 375 k-points): 18 s on 16 vCPUs (AMD EPYC)."]}}